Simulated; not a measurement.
{"formula": "SnS2", "space_group": "P-3m1", "property": "the optical frequencies, with the atoms that move in each", "method": {"name": "lattice dynamics at Γ, starting from the crystal as relaxed in RPBE", "program": "our DFT code", "run_in": "RPBE", "as_run": ["Our DFT code calculated the vibrations at Γ by perturbation theory in RPBE, for the relaxed crystal."], "in_general": "The harmonic frequencies at the zone centre of the primitive cell are calculated in the ground state's own method and magnetic order, for a metal or an insulator. They leave out the longitudinal shift, anharmonicity and the rest of the zone, so they can't show that a crystal is stable. Against 15 or more crystals' measurements, r²SCAN's and HSE06's highest frequency was typically 2 or 3% off, more if soft. Our DFT code gives the force constants, or VASP the forces on displaced atoms, from which our own scripts take them. The scripts impose the crystal's symmetry and the acoustic sum rule, and find the modes."}, "notes": ["Our DFT code calculated the vibrations at Γ by perturbation theory in RPBE, for the relaxed crystal."], "caution": "Some of these results are doubtful; see the notes after them.", "values": {"lowest_optical_vibration_at_Γ_in_cm⁻¹": 183, "highest_vibration_at_Γ_without_the_longitudinal_shift_in_cm⁻¹": 330}, "structure": {"cell": {"a": 3.739, "c": 7.831}, "sites": [["Sn", "1a", 0, 0, 0], ["S", "2d", "1/3", "2/3", 0.189]], "relaxed_in": "RPBE", "starting_structure": "a measured one from the Crystallography Open Database"}, "notes_on_the_results": {"notes": ["Optical vibrations at Γ in cm⁻¹, each with the element that has the largest share of its kinetic energy: 183 (×2, 100% S), 187 (×2, 65% S), 289 (100% S), 330 (65% S). In a polar crystal these are the transverse frequencies.", "Each element's frequency in cm⁻¹, if one of its atoms moved in every primitive cell, all in step, with the other atoms held, as a root mean square over sites and directions: Sn 144 and S 211. That leaves out the forces between an atom and its own copies, the nearest 3.7 Å away, so an atom that moved alone could be far faster. The root mean square of all the frequencies at Γ, with the three acoustic ones as zero, is 191 cm⁻¹."], "on_the_method": {"caveats": ["Its layers, chains or molecules are all but unbound in this functional, so its volume probably depends on where the relaxation stopped."]}}, "run_times": {"this_calculation": ["Our DFT code, RPBE DFPT Γ-point phonons with their ground state (3 atoms, 196 k-points): 6 s on 4 vCPUs (Intel Xeon)."]}}